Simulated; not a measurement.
{"formula": "K2Cd2SeS2", "space_group": "C2/m", "property": "electric field gradients and quadrupole couplings", "method": {"name": "r²SCAN+rVV10", "program": "dft", "known_error": "In our tests on 74 crystals, 83 quadrupole couplings of various elements lay typically 10% from the measured ones, and within 25% four times in five, though small ones can be far off."}, "notes": ["The gradients are for atoms at rest. Vzz is the tensor's principal value of largest size. A coupling is the size of eQVzz/h, for the isotope's tabulated quadrupole moment Q (Stone, IAEA, INDC(NDS)-0833, 2021).", "The remaining notes are on the crystal's structure and ground state.", "The gap in r²SCAN+rVV10 is typically 20 to 30% too narrow, by our tests."], "values": {"sites": {"K": {"Vzz_1e21_V_per_m2": 2.79, "asymmetry": 0.13, "Vzz_axis": "at 85° to its shortest bond (to Se)", "isotope": "39K", "quadrupole_coupling_size_MHz": 4.07, "highest_NQR_line_MHz": 2.04}, "Cd": {"Vzz_1e21_V_per_m2": 5.61, "asymmetry": 0.29}, "Se": {"Vzz_1e21_V_per_m2": 30.8, "asymmetry": 0.28}, "S": {"Vzz_1e21_V_per_m2": 3.32, "asymmetry": 0.46, "isotope": "33S", "quadrupole_coupling_size_MHz": 5.57, "highest_NQR_line_MHz": 2.88}}}, "structure": {"cell": {"a": 13.958, "b": 4.124, "c": 8.219, "beta": 122.86}, "sites": [["K", "4i", 0.4507, 0, 0.245], ["Cd", "4i", 0.201, 0, 0.3113], ["Se", "2a", 0, 0, 0], ["S", "4i", 0.1711, 0, 0.6065]], "relaxed_in": "r²SCAN+rVV10", "starting_structure": "a calculated one from the Alexandria database"}, "ground_state": {"method": "r²SCAN+rVV10", "program": "dft", "energy_above_hull_meV_per_atom": 53, "magnetic_order": "none"}, "run_times": {"this_property": ["r²SCAN+rVV10 single point with electric field gradients (7 atoms, 225 k-points): 27 s on 4 vCPUs (Intel Xeon)."]}}